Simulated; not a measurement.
{"series": "A molecule breaks one of a surface atom's bonds (the proton's relay: none; the surface: Si(100)-(2×1), with one H on each dimer atom; the site: 1; the bond: to *SiH (a dimer bond); the atom's end groups: H; the atom's bonds to the solid: 3)", "what_changes": "the etchant", "about": "These values are gathered from the members' own records, and the series may have further members that aren't given here. A pair of members is compared in the methods that have both. The methods disagree on it if two put it in opposite orders, each by more than any stated margin, and it's otherwise too close to tell if one is within that margin. Signs are counted likewise. A percentage is null where the mean size is within the margin. Agreement between methods doesn't show that they're right.", "quantities": [{"quantity": "the barrier from the lowest earlier minimum on the surface to the saddle, in eV", "methods_and_checks": [{"for": ["Br₂", "F₂", "H₂O₂"], "about": "Plane-wave PAW DFT on slabs in the DFT code, with no zero-point terms. A learned potential proposed the structures, r²SCAN+rVV10 converged them, and any other method is a single point on those. Where 17 saddles from the same search were set against experiments, mostly for small molecules on silicon and metals, r²SCAN+rVV10's energy from the gas was off by 0.38 eV on average (70% of their mean size), and too low in 16. Against seven measured activation energies of eliminations from silanes, halodisilanes and germanes in the gas, r²SCAN+rVV10 with zero-point terms was off by 0.18 eV on average (8%), and missed our mark on the changes between like reactions (0.28 eV off, or about 100% of their mean size). On those molecules ωB97M-V (7%) and CCSD(T) (5%) met our marks. The highest step of one atom's removal didn't predict the measured activation energies of eight whole etches of Si and SiO₂, and missed our mark. Three of those, all by halogens or their atoms, had a stage for which no path to a stable product was found, and the other five were off by 0.8 eV on average (about 80%). RPBE has no dispersion term, so can put a state that dispersion binds, as it does a large adsorbed molecule, far too high. The methods' agreement is therefore also counted without it."}, {"for": ["Cl₂", "HBr", "HCl", "HF", "H₂", "H₂O", "NH₃"], "about": "Plane-wave PAW DFT on slabs in the DFT code, with no zero-point terms. A learned potential proposed the structures, r²SCAN+rVV10 converged them, and any other method is a single point on those. Where 17 saddles from the same search were set against experiments, mostly for small molecules on silicon and metals, r²SCAN+rVV10's energy from the gas was off by 0.38 eV on average (70% of their mean size), and too low in 16. Against seven measured activation energies of eliminations from silanes, halodisilanes and germanes in the gas, r²SCAN+rVV10 with zero-point terms was off by 0.18 eV on average (8%), and missed our mark on the changes between like reactions (0.28 eV off, or about 100% of their mean size). On those molecules ωB97M-V (7%) and CCSD(T) (5%) met our marks. The highest step of one atom's removal didn't predict the measured activation energies of eight whole etches of Si and SiO₂, and missed our mark. Three of those, all by halogens or their atoms, had a stage for which no path to a stable product was found, and the other five were off by 0.8 eV on average (about 80%). RPBE has no dispersion term, so can put a state that dispersion binds, as it does a large adsorbed molecule, far too high. The methods' agreement is therefore also counted without it. A value “on a cluster” is a hybrid's on the slab, corrected to the named method on a cluster that is cut from it, and so isn't independent of that hybrid's."}], "members": [{"member": "Br₂", "note": "Its own record lists a doubt.", "r²SCAN+rVV10": 0.41, "HSE06-D3(BJ)": 0.55, "rev-vdW-DF2": 0.36, "RPBE": 0.42, "ωB97M-V": 0.78}, {"member": "Cl₂", "note": "Its own record lists a doubt. A search for the etchant's first reaction there has a record of its own. Its molecule's second half binds only later, and may well land elsewhere.", "r²SCAN+rVV10": 0.35, "CCSD(T) on a cluster": 0.74, "HSE06-D3(BJ)": 0.56, "rev-vdW-DF2": 0.27, "RPBE": 0.39, "ωB97M-V on a cluster": 0.82}, {"member": "F₂", "note": "No path was found. A search for the etchant's first reaction there has a record of its own."}, {"member": "HBr", "note": "Its own record lists a doubt.", "r²SCAN+rVV10": 1.13, "CCSD(T) on a cluster": 1.4, "HSE06-D3(BJ)": 1.21, "rev-vdW-DF2": 1.05, "RPBE": 1.35, "ωB97M-V": 1.34}, {"member": "HCl", "note": "Its own record lists a doubt.", "r²SCAN+rVV10": 1.31, "CCSD(T) on a cluster": 1.58, "HSE06-D3(BJ)": 1.42, "rev-vdW-DF2": 1.21, "RPBE": 1.52, "ωB97M-V": 1.51}, {"member": "HF", "note": "Its own record lists a doubt.", "r²SCAN+rVV10": 1.55, "CCSD(T) on a cluster": 1.83, "HSE06-D3(BJ)": 1.61, "rev-vdW-DF2": 1.44, "RPBE": 1.5, "ωB97M-V": 1.71}, {"member": "H₂", "note": "Its own record lists a doubt.", "r²SCAN+rVV10": 2.53, "CCSD(T) on a cluster": 2.79, "HSE06-D3(BJ)": 2.48, "rev-vdW-DF2": 2.46, "RPBE": 2.59, "ωB97M-V": 2.7}, {"member": "H₂O", "note": "Its own record lists a doubt.", "r²SCAN+rVV10": 1.36, "CCSD(T) on a cluster": 1.55, "HSE06-D3(BJ)": 1.34, "rev-vdW-DF2": 1.27, "RPBE": 1.36, "ωB97M-V": 1.46}, {"member": "H₂O₂", "note": "The etchant first binds elsewhere (Si50–O81), so the path includes its moves there and back."}, {"member": "NH₃", "note": "Its own record lists a doubt.", "r²SCAN+rVV10": 0.99, "CCSD(T) on a cluster": 1.12, "HSE06-D3(BJ)": 0.92, "rev-vdW-DF2": 0.92, "RPBE": 1.08, "ωB97M-V": 1.07}], "agreement": {"margin": 0.03, "all methods but RPBE and CCSD(T) on a cluster and ωB97M-V on a cluster": {"on_each_member's_sign": {"agree": 8, "disagree": 0}, "on_each_pair's_order": {"agree": 26, "disagree": 1, "too_close_to_tell": 1}}, "all methods": {"on_each_member's_sign": {"agree": 8, "disagree": 0}, "on_each_pair's_order": {"agree": 24, "disagree": 1, "too_close_to_tell": 3}}, "HSE06-D3(BJ) against r²SCAN+rVV10": {"on_each_member's_sign": {"agree": 8, "disagree": 0}, "on_each_pair's_order": {"agree": 26, "disagree": 1, "too_close_to_tell": 1}, "mean_difference": 0.0575, "mean_absolute_difference_as_percent_of_the_mean_size": 7.7, "mean_absolute_difference_in_changes_between_members_as_percent_of_their_mean_size": 14.9}, "rev-vdW-DF2 against r²SCAN+rVV10": {"on_each_member's_sign": {"agree": 8, "disagree": 0}, "on_each_pair's_order": {"agree": 28, "disagree": 0}, "mean_difference": -0.0812, "mean_absolute_difference_as_percent_of_the_mean_size": 6.7, "mean_absolute_difference_in_changes_between_members_as_percent_of_their_mean_size": 2.8}, "ωB97M-V against r²SCAN+rVV10": {"on_each_member's_sign": {"agree": 7, "disagree": 0}, "on_each_pair's_order": {"agree": 20, "disagree": 1}, "mean_difference": 0.184, "mean_absolute_difference_as_percent_of_the_mean_size": 13.9, "mean_absolute_difference_in_changes_between_members_as_percent_of_their_mean_size": 14.7}, "RPBE against r²SCAN+rVV10": {"on_each_member's_sign": {"agree": 8, "disagree": 0}, "on_each_pair's_order": {"agree": 24, "disagree": 1, "too_close_to_tell": 3}, "mean_difference": 0.0725, "mean_absolute_difference_as_percent_of_the_mean_size": 7.1, "mean_absolute_difference_in_changes_between_members_as_percent_of_their_mean_size": 14.4}, "CCSD(T) on a cluster against r²SCAN+rVV10": {"on_each_member's_sign": {"agree": 7, "disagree": 0}, "on_each_pair's_order": {"agree": 20, "disagree": 0, "too_close_to_tell": 1}, "mean_difference": 0.256, "mean_absolute_difference_as_percent_of_the_mean_size": 19.4, "mean_absolute_difference_in_changes_between_members_as_percent_of_their_mean_size": 12.3}}}, {"quantity": "the largest rise on the whole way from the reactants to the products, any desorption included, in eV", "methods_and_checks": [{"for": ["Br₂", "F₂", "H₂O₂"], "about": "Plane-wave PAW DFT on slabs in the DFT code, with no zero-point terms. A learned potential proposed the structures, r²SCAN+rVV10 converged them, and any other method is a single point on those. Where 17 saddles from the same search were set against experiments, mostly for small molecules on silicon and metals, r²SCAN+rVV10's energy from the gas was off by 0.38 eV on average (70% of their mean size), and too low in 16. Against seven measured activation energies of eliminations from silanes, halodisilanes and germanes in the gas, r²SCAN+rVV10 with zero-point terms was off by 0.18 eV on average (8%), and missed our mark on the changes between like reactions (0.28 eV off, or about 100% of their mean size). On those molecules ωB97M-V (7%) and CCSD(T) (5%) met our marks. The highest step of one atom's removal didn't predict the measured activation energies of eight whole etches of Si and SiO₂, and missed our mark. Three of those, all by halogens or their atoms, had a stage for which no path to a stable product was found, and the other five were off by 0.8 eV on average (about 80%). RPBE has no dispersion term, so can put a state that dispersion binds, as it does a large adsorbed molecule, far too high. The methods' agreement is therefore also counted without it."}, {"for": ["Cl₂", "HBr", "HCl", "HF", "H₂", "H₂O", "NH₃"], "about": "Plane-wave PAW DFT on slabs in the DFT code, with no zero-point terms. A learned potential proposed the structures, r²SCAN+rVV10 converged them, and any other method is a single point on those. Where 17 saddles from the same search were set against experiments, mostly for small molecules on silicon and metals, r²SCAN+rVV10's energy from the gas was off by 0.38 eV on average (70% of their mean size), and too low in 16. Against seven measured activation energies of eliminations from silanes, halodisilanes and germanes in the gas, r²SCAN+rVV10 with zero-point terms was off by 0.18 eV on average (8%), and missed our mark on the changes between like reactions (0.28 eV off, or about 100% of their mean size). On those molecules ωB97M-V (7%) and CCSD(T) (5%) met our marks. The highest step of one atom's removal didn't predict the measured activation energies of eight whole etches of Si and SiO₂, and missed our mark. Three of those, all by halogens or their atoms, had a stage for which no path to a stable product was found, and the other five were off by 0.8 eV on average (about 80%). RPBE has no dispersion term, so can put a state that dispersion binds, as it does a large adsorbed molecule, far too high. The methods' agreement is therefore also counted without it. A value “on a cluster” is a hybrid's on the slab, corrected to the named method on a cluster that is cut from it, and so isn't independent of that hybrid's."}], "members": [{"member": "Br₂", "note": "Its own record lists a doubt.", "r²SCAN+rVV10": 0.41, "HSE06-D3(BJ)": 0.55, "rev-vdW-DF2": 0.36, "RPBE": 0.5, "ωB97M-V": 0.78}, {"member": "Cl₂", "note": "Its own record lists a doubt. A search for the etchant's first reaction there has a record of its own. Its molecule's second half binds only later, and may well land elsewhere.", "r²SCAN+rVV10": 0.35, "CCSD(T) on a cluster": 0.74, "HSE06-D3(BJ)": 0.56, "rev-vdW-DF2": 0.27, "RPBE": 0.5, "ωB97M-V on a cluster": 0.82}, {"member": "F₂", "note": "No path was found. A search for the etchant's first reaction there has a record of its own."}, {"member": "HBr", "note": "Its own record lists a doubt.", "r²SCAN+rVV10": 1.13, "CCSD(T) on a cluster": 1.4, "HSE06-D3(BJ)": 1.21, "rev-vdW-DF2": 1.05, "RPBE": 1.43, "ωB97M-V": 1.34}, {"member": "HCl", "note": "Its own record lists a doubt.", "r²SCAN+rVV10": 1.31, "CCSD(T) on a cluster": 1.58, "HSE06-D3(BJ)": 1.42, "rev-vdW-DF2": 1.21, "RPBE": 1.59, "ωB97M-V": 1.51}, {"member": "HF", "note": "Its own record lists a doubt.", "r²SCAN+rVV10": 1.55, "CCSD(T) on a cluster": 1.83, "HSE06-D3(BJ)": 1.61, "rev-vdW-DF2": 1.44, "RPBE": 1.54, "ωB97M-V": 1.71}, {"member": "H₂", "note": "Its own record lists a doubt.", "r²SCAN+rVV10": 2.53, "CCSD(T) on a cluster": 2.79, "HSE06-D3(BJ)": 2.48, "rev-vdW-DF2": 2.46, "RPBE": 2.63, "ωB97M-V": 2.7}, {"member": "H₂O", "note": "Its own record lists a doubt.", "r²SCAN+rVV10": 1.36, "CCSD(T) on a cluster": 1.55, "HSE06-D3(BJ)": 1.34, "rev-vdW-DF2": 1.27, "RPBE": 1.47, "ωB97M-V": 1.46}, {"member": "H₂O₂", "note": "The etchant first binds elsewhere (Si50–O81), so the path includes its moves there and back."}, {"member": "NH₃", "note": "Its own record lists a doubt.", "r²SCAN+rVV10": 0.99, "CCSD(T) on a cluster": 1.12, "HSE06-D3(BJ)": 0.92, "rev-vdW-DF2": 0.92, "RPBE": 1.18, "ωB97M-V": 1.07}], "agreement": {"margin": 0.03, "all methods but RPBE and CCSD(T) on a cluster and ωB97M-V on a cluster": {"on_each_member's_sign": {"agree": 8, "disagree": 0}, "on_each_pair's_order": {"agree": 26, "disagree": 1, "too_close_to_tell": 1}}, "all methods": {"on_each_member's_sign": {"agree": 8, "disagree": 0}, "on_each_pair's_order": {"agree": 25, "disagree": 2, "too_close_to_tell": 1}}, "HSE06-D3(BJ) against r²SCAN+rVV10": {"on_each_member's_sign": {"agree": 8, "disagree": 0}, "on_each_pair's_order": {"agree": 26, "disagree": 1, "too_close_to_tell": 1}, "mean_difference": 0.0575, "mean_absolute_difference_as_percent_of_the_mean_size": 7.7, "mean_absolute_difference_in_changes_between_members_as_percent_of_their_mean_size": 14.9}, "rev-vdW-DF2 against r²SCAN+rVV10": {"on_each_member's_sign": {"agree": 8, "disagree": 0}, "on_each_pair's_order": {"agree": 28, "disagree": 0}, "mean_difference": -0.0812, "mean_absolute_difference_as_percent_of_the_mean_size": 6.7, "mean_absolute_difference_in_changes_between_members_as_percent_of_their_mean_size": 2.8}, "ωB97M-V against r²SCAN+rVV10": {"on_each_member's_sign": {"agree": 7, "disagree": 0}, "on_each_pair's_order": {"agree": 20, "disagree": 1}, "mean_difference": 0.184, "mean_absolute_difference_as_percent_of_the_mean_size": 13.9, "mean_absolute_difference_in_changes_between_members_as_percent_of_their_mean_size": 14.7}, "RPBE against r²SCAN+rVV10": {"on_each_member's_sign": {"agree": 8, "disagree": 0}, "on_each_pair's_order": {"agree": 25, "disagree": 2, "too_close_to_tell": 1}, "mean_difference": 0.151, "mean_absolute_difference_as_percent_of_the_mean_size": 12.8, "mean_absolute_difference_in_changes_between_members_as_percent_of_their_mean_size": 15.4}, "CCSD(T) on a cluster against r²SCAN+rVV10": {"on_each_member's_sign": {"agree": 7, "disagree": 0}, "on_each_pair's_order": {"agree": 20, "disagree": 0, "too_close_to_tell": 1}, "mean_difference": 0.256, "mean_absolute_difference_as_percent_of_the_mean_size": 19.4, "mean_absolute_difference_in_changes_between_members_as_percent_of_their_mean_size": 12.3}}}, {"quantity": "the saddle's energy from the gas, in eV", "methods_and_checks": [{"for": ["Br₂", "F₂", "H₂O₂"], "about": "Plane-wave PAW DFT on slabs in the DFT code, with no zero-point terms. A learned potential proposed the structures, r²SCAN+rVV10 converged them, and any other method is a single point on those. Where 17 saddles from the same search were set against experiments, mostly for small molecules on silicon and metals, r²SCAN+rVV10's energy from the gas was off by 0.38 eV on average (70% of their mean size), and too low in 16. Against seven measured activation energies of eliminations from silanes, halodisilanes and germanes in the gas, r²SCAN+rVV10 with zero-point terms was off by 0.18 eV on average (8%), and missed our mark on the changes between like reactions (0.28 eV off, or about 100% of their mean size). On those molecules ωB97M-V (7%) and CCSD(T) (5%) met our marks. The highest step of one atom's removal didn't predict the measured activation energies of eight whole etches of Si and SiO₂, and missed our mark. Three of those, all by halogens or their atoms, had a stage for which no path to a stable product was found, and the other five were off by 0.8 eV on average (about 80%). RPBE has no dispersion term, so can put a state that dispersion binds, as it does a large adsorbed molecule, far too high. The methods' agreement is therefore also counted without it."}, {"for": ["Cl₂", "HBr", "HCl", "HF", "H₂", "H₂O", "NH₃"], "about": "Plane-wave PAW DFT on slabs in the DFT code, with no zero-point terms. A learned potential proposed the structures, r²SCAN+rVV10 converged them, and any other method is a single point on those. Where 17 saddles from the same search were set against experiments, mostly for small molecules on silicon and metals, r²SCAN+rVV10's energy from the gas was off by 0.38 eV on average (70% of their mean size), and too low in 16. Against seven measured activation energies of eliminations from silanes, halodisilanes and germanes in the gas, r²SCAN+rVV10 with zero-point terms was off by 0.18 eV on average (8%), and missed our mark on the changes between like reactions (0.28 eV off, or about 100% of their mean size). On those molecules ωB97M-V (7%) and CCSD(T) (5%) met our marks. The highest step of one atom's removal didn't predict the measured activation energies of eight whole etches of Si and SiO₂, and missed our mark. Three of those, all by halogens or their atoms, had a stage for which no path to a stable product was found, and the other five were off by 0.8 eV on average (about 80%). RPBE has no dispersion term, so can put a state that dispersion binds, as it does a large adsorbed molecule, far too high. The methods' agreement is therefore also counted without it. A value “on a cluster” is a hybrid's on the slab, corrected to the named method on a cluster that is cut from it, and so isn't independent of that hybrid's."}], "members": [{"member": "Br₂", "note": "Its own record lists a doubt.", "r²SCAN+rVV10": 0.04, "rev-vdW-DF2": -0.03, "RPBE": 0.5, "ωB97M-V": 0.57}, {"member": "Cl₂", "note": "Its own record lists a doubt. A search for the etchant's first reaction there has a record of its own. Its molecule's second half binds only later, and may well land elsewhere.", "r²SCAN+rVV10": 0.09, "CCSD(T) on a cluster": 0.53, "HSE06-D3(BJ)": 0.27, "rev-vdW-DF2": -0.02, "RPBE": 0.5, "ωB97M-V on a cluster": 0.63}, {"member": "F₂", "note": "No path was found. A search for the etchant's first reaction there has a record of its own."}, {"member": "HBr", "note": "Its own record lists a doubt.", "r²SCAN+rVV10": 0.99, "CCSD(T) on a cluster": 1.24, "HSE06-D3(BJ)": 1.02, "rev-vdW-DF2": 0.92, "RPBE": 1.43, "ωB97M-V": 1.19}, {"member": "HCl", "note": "Its own record lists a doubt.", "r²SCAN+rVV10": 1.18, "CCSD(T) on a cluster": 1.44, "HSE06-D3(BJ)": 1.26, "rev-vdW-DF2": 1.08, "RPBE": 1.59, "ωB97M-V": 1.36}, {"member": "HF", "note": "Its own record lists a doubt.", "r²SCAN+rVV10": 1.32, "CCSD(T) on a cluster": 1.64, "HSE06-D3(BJ)": 1.43, "rev-vdW-DF2": 1.25, "RPBE": 1.54, "ωB97M-V": 1.5}, {"member": "H₂", "note": "Its own record lists a doubt.", "r²SCAN+rVV10": 2.5, "CCSD(T) on a cluster": 2.73, "HSE06-D3(BJ)": 2.42, "rev-vdW-DF2": 2.41, "RPBE": 2.63, "ωB97M-V": 2.64}, {"member": "H₂O", "note": "Its own record lists a doubt.", "r²SCAN+rVV10": 1.11, "CCSD(T) on a cluster": 1.3, "HSE06-D3(BJ)": 1.12, "rev-vdW-DF2": 1.06, "RPBE": 1.47, "ωB97M-V": 1.2}, {"member": "H₂O₂", "note": "The etchant first binds elsewhere (Si50–O81), so the path includes its moves there and back."}, {"member": "NH₃", "note": "Its own record lists a doubt.", "r²SCAN+rVV10": 0.77, "CCSD(T) on a cluster": 0.88, "HSE06-D3(BJ)": 0.7, "rev-vdW-DF2": 0.72, "RPBE": 1.18, "ωB97M-V": 0.81}]}, {"quantity": "the adsorption energy, in eV", "methods_and_checks": [{"for": ["Br₂", "H₂O₂"], "about": "Plane-wave PAW DFT on slabs in the DFT code, with no zero-point terms. A learned potential proposed the structures, r²SCAN+rVV10 converged them, and any other method is a single point on those. Where 17 saddles from the same search were set against experiments, mostly for small molecules on silicon and metals, r²SCAN+rVV10's energy from the gas was off by 0.38 eV on average (70% of their mean size), and too low in 16. Against seven measured activation energies of eliminations from silanes, halodisilanes and germanes in the gas, r²SCAN+rVV10 with zero-point terms was off by 0.18 eV on average (8%), and missed our mark on the changes between like reactions (0.28 eV off, or about 100% of their mean size). On those molecules ωB97M-V (7%) and CCSD(T) (5%) met our marks. The highest step of one atom's removal didn't predict the measured activation energies of eight whole etches of Si and SiO₂, and missed our mark. Three of those, all by halogens or their atoms, had a stage for which no path to a stable product was found, and the other five were off by 0.8 eV on average (about 80%). RPBE has no dispersion term, so can put a state that dispersion binds, as it does a large adsorbed molecule, far too high. The methods' agreement is therefore also counted without it."}, {"for": ["Cl₂", "HBr", "HCl", "HF", "H₂", "H₂O", "NH₃"], "about": "Plane-wave PAW DFT on slabs in the DFT code, with no zero-point terms. A learned potential proposed the structures, r²SCAN+rVV10 converged them, and any other method is a single point on those. Where 17 saddles from the same search were set against experiments, mostly for small molecules on silicon and metals, r²SCAN+rVV10's energy from the gas was off by 0.38 eV on average (70% of their mean size), and too low in 16. Against seven measured activation energies of eliminations from silanes, halodisilanes and germanes in the gas, r²SCAN+rVV10 with zero-point terms was off by 0.18 eV on average (8%), and missed our mark on the changes between like reactions (0.28 eV off, or about 100% of their mean size). On those molecules ωB97M-V (7%) and CCSD(T) (5%) met our marks. The highest step of one atom's removal didn't predict the measured activation energies of eight whole etches of Si and SiO₂, and missed our mark. Three of those, all by halogens or their atoms, had a stage for which no path to a stable product was found, and the other five were off by 0.8 eV on average (about 80%). RPBE has no dispersion term, so can put a state that dispersion binds, as it does a large adsorbed molecule, far too high. The methods' agreement is therefore also counted without it. A value “on a cluster” is a hybrid's on the slab, corrected to the named method on a cluster that is cut from it, and so isn't independent of that hybrid's."}], "members": [{"member": "Br₂", "note": "Its own record lists a doubt.", "r²SCAN+rVV10": -0.36, "HSE06-D3(BJ)": -0.43, "rev-vdW-DF2": -0.39, "RPBE": 0.08, "ωB97M-V": -0.22}, {"member": "Cl₂", "note": "Its own record lists a doubt. A search for the etchant's first reaction there has a record of its own.", "HSE06-D3(BJ)": -0.29, "rev-vdW-DF2": -0.29, "RPBE": 0.11}, {"member": "HBr", "note": "Its own record lists a doubt.", "rev-vdW-DF2": -0.13, "RPBE": 0.08}, {"member": "HCl", "note": "Its own record lists a doubt.", "r²SCAN+rVV10": -0.13, "RPBE": 0.08}, {"member": "HF", "note": "Its own record lists a doubt.", "r²SCAN+rVV10": -0.23, "CCSD(T) on a cluster": -0.18, "RPBE": 0.04}, {"member": "H₂", "note": "Its own record lists a doubt.", "r²SCAN+rVV10": -0.03, "CCSD(T) on a cluster": -0.05, "HSE06-D3(BJ)": -0.06, "rev-vdW-DF2": -0.04, "RPBE": 0.04, "ωB97M-V": -0.06}, {"member": "H₂O", "note": "Its own record lists a doubt.", "r²SCAN+rVV10": -0.25, "CCSD(T) on a cluster": -0.25, "HSE06-D3(BJ)": -0.23, "RPBE": 0.11}, {"member": "H₂O₂", "note": "Its own record lists a doubt.", "r²SCAN+rVV10": -0.3, "HSE06-D3(BJ)": -0.27, "rev-vdW-DF2": -0.27}, {"member": "NH₃", "note": "Its own record lists a doubt.", "r²SCAN+rVV10": -0.22, "CCSD(T) on a cluster": -0.24, "rev-vdW-DF2": -0.2, "RPBE": 0.1}]}, {"quantity": "the reaction energy, in eV", "methods_and_checks": [{"for": ["Br₂", "F₂", "H₂O₂"], "about": "Plane-wave PAW DFT on slabs in the DFT code, with no zero-point terms. A learned potential proposed the structures, r²SCAN+rVV10 converged them, and any other method is a single point on those. Where 17 saddles from the same search were set against experiments, mostly for small molecules on silicon and metals, r²SCAN+rVV10's energy from the gas was off by 0.38 eV on average (70% of their mean size), and too low in 16. Against seven measured activation energies of eliminations from silanes, halodisilanes and germanes in the gas, r²SCAN+rVV10 with zero-point terms was off by 0.18 eV on average (8%), and missed our mark on the changes between like reactions (0.28 eV off, or about 100% of their mean size). On those molecules ωB97M-V (7%) and CCSD(T) (5%) met our marks. The highest step of one atom's removal didn't predict the measured activation energies of eight whole etches of Si and SiO₂, and missed our mark. Three of those, all by halogens or their atoms, had a stage for which no path to a stable product was found, and the other five were off by 0.8 eV on average (about 80%). RPBE has no dispersion term, so can put a state that dispersion binds, as it does a large adsorbed molecule, far too high. The methods' agreement is therefore also counted without it."}, {"for": ["Cl₂", "HBr", "HCl", "HF", "H₂", "H₂O", "NH₃"], "about": "Plane-wave PAW DFT on slabs in the DFT code, with no zero-point terms. A learned potential proposed the structures, r²SCAN+rVV10 converged them, and any other method is a single point on those. Where 17 saddles from the same search were set against experiments, mostly for small molecules on silicon and metals, r²SCAN+rVV10's energy from the gas was off by 0.38 eV on average (70% of their mean size), and too low in 16. Against seven measured activation energies of eliminations from silanes, halodisilanes and germanes in the gas, r²SCAN+rVV10 with zero-point terms was off by 0.18 eV on average (8%), and missed our mark on the changes between like reactions (0.28 eV off, or about 100% of their mean size). On those molecules ωB97M-V (7%) and CCSD(T) (5%) met our marks. The highest step of one atom's removal didn't predict the measured activation energies of eight whole etches of Si and SiO₂, and missed our mark. Three of those, all by halogens or their atoms, had a stage for which no path to a stable product was found, and the other five were off by 0.8 eV on average (about 80%). RPBE has no dispersion term, so can put a state that dispersion binds, as it does a large adsorbed molecule, far too high. The methods' agreement is therefore also counted without it. A value “on a cluster” is a hybrid's on the slab, corrected to the named method on a cluster that is cut from it, and so isn't independent of that hybrid's."}], "members": [{"member": "Br₂", "note": "Its own record lists a doubt. It's to the lowest product found. The path's own is -2.66 eV in r²SCAN+rVV10. ", "r²SCAN+rVV10": -2.86, "HSE06-D3(BJ)": -2.97, "rev-vdW-DF2": -2.63, "RPBE": -1.92, "ωB97M-V": -2.97}, {"member": "Cl₂", "note": "Its own record lists a doubt. A search for the etchant's first reaction there has a record of its own. It's to the lowest product found. The path's own is -3.49 eV in r²SCAN+rVV10. ", "r²SCAN+rVV10": -3.66, "CCSD(T) on a cluster": -3.69, "HSE06-D3(BJ)": -3.66, "rev-vdW-DF2": -3.39, "RPBE": -2.75, "ωB97M-V on a cluster": -3.77}, {"member": "F₂", "note": "Its own record lists a doubt. A search for the etchant's first reaction there has a record of its own. It's to the lowest product found. The first search's product gives -7.86 eV in r²SCAN+rVV10.", "r²SCAN+rVV10": -7.94, "HSE06-D3(BJ)": -7.77, "rev-vdW-DF2": -7.57, "RPBE": -6.98, "ωB97M-V": -8.06}, {"member": "HBr", "note": "Its own record lists a doubt.", "r²SCAN+rVV10": -0.97, "CCSD(T) on a cluster": -1.0, "HSE06-D3(BJ)": -1.02, "rev-vdW-DF2": -0.92, "RPBE": -0.43, "ωB97M-V": -1.05}, {"member": "HCl", "note": "Its own record lists a doubt.", "r²SCAN+rVV10": -0.94, "CCSD(T) on a cluster": -0.94, "HSE06-D3(BJ)": -0.93, "rev-vdW-DF2": -0.89, "RPBE": -0.43, "ωB97M-V": -1.02}, {"member": "HF", "note": "Its own record lists a doubt.", "r²SCAN+rVV10": -1.25, "CCSD(T) on a cluster": -1.21, "HSE06-D3(BJ)": -1.08, "rev-vdW-DF2": -1.15, "RPBE": -0.75, "ωB97M-V": -1.29}, {"member": "H₂", "note": "Its own record lists a doubt.", "CCSD(T) on a cluster": -0.28, "HSE06-D3(BJ)": -0.23, "rev-vdW-DF2": -0.17, "RPBE": 0.09, "ωB97M-V": -0.33}, {"member": "H₂O", "note": "Its own record lists a doubt. It's to the lowest product found. The path's own is -0.78 eV in r²SCAN+rVV10.", "r²SCAN+rVV10": -0.84, "CCSD(T) on a cluster": -0.82, "HSE06-D3(BJ)": -0.72, "rev-vdW-DF2": -0.77, "RPBE": -0.3, "ωB97M-V": -0.87}, {"member": "H₂O₂", "note": "Its own record lists a doubt. It's to the lowest product found. The path's own is -5.04 eV in r²SCAN+rVV10.", "r²SCAN+rVV10": -5.28, "HSE06-D3(BJ)": -5.14, "rev-vdW-DF2": -4.98, "RPBE": -4.32}, {"member": "NH₃", "note": "Its own record lists a doubt. It's to the lowest product found. The path's own is -0.35 eV in r²SCAN+rVV10. ", "r²SCAN+rVV10": -0.41, "CCSD(T) on a cluster": -0.48, "HSE06-D3(BJ)": -0.38, "rev-vdW-DF2": -0.36, "RPBE": 0.22, "ωB97M-V": -0.55}]}]}